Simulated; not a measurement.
{"formula": "SrCaMgSi2O7", "space_group": "P2_1", "property": "elastic stiffness", "method": {"name": "r²SCAN, from the stresses under strains of about 1% with the atoms relaxed, at 0 K", "program": "dft", "known_error": "In our tests of r²SCAN on semiconductors and insulators without moments, the bulk modulus was typically 6% from the measured one (167 crystals), and the shear modulus 4%, mostly too high (57)."}, "notes": ["The constants are the independent ones, in Voigt's notation, with x along a and y in the plane of a and b.", "The first three moduli are a polycrystal's, as Hill's means of Reuss's and Voigt's bounds, and they give the sound speeds and the Debye temperature. The hydrostatic bulk modulus is a single crystal's, in the limit of zero pressure. The minimum conductivity is Cahill's estimate of what vibrations alone would carry in the same solid fully disordered, at high temperature, and isn't the crystal's.", "An elastically stable crystal can still have unstable vibrations.", "The remaining notes are on the crystal's structure and ground state.", "The gap in r²SCAN is typically 20 to 30% too narrow, by our tests."], "values": {"bulk_modulus_GPa": 93.3, "shear_modulus_GPa": 44.7, "young_modulus_GPa": 116, "poisson_ratio": 0.29, "elastically_stable": true, "elastic_constants_GPa": {"C11": 149, "C12": 51.3, "C13": 58.0, "C22": 156, "C23": 77.6, "C33": 166, "C44": 60.4, "C55": 40.8, "C66": 33.0, "C15": 4.2, "C25": 2.0, "C35": -0.3, "C46": 1.9}, "density_g_per_cm3": 3.34, "hydrostatic_bulk_modulus_GPa": 92.7, "bulk_modulus_bounds_GPa": [92.7, 93.9], "shear_modulus_bounds_GPa": [43.6, 45.8], "universal_anisotropy_index": 0.26, "bulk_over_shear_modulus": 2.09, "young_moduli_along_x_y_z_GPa": [123, 115, 119], "linear_compressibilities_along_x_y_z_per_TPa": [4.41, 3.56, 2.82], "longitudinal_sound_speed_km_per_s": 6.77, "transverse_sound_speed_km_per_s": 3.66, "mean_sound_speed_km_per_s": 4.08, "debye_temperature_K": 513, "minimum_lattice_thermal_conductivity_W_per_m_K": 1.4}, "structure": {"cell": {"a": 5.075, "b": 7.948, "c": 7.895, "beta": 91.08}, "sites": [["Sr", "2a", 0.0132, 0, 0.0874], ["Ca", "2a", -0.005, 0.6573, 0.4153], ["Mg", "2a", 0.4963, 0.8335, 0.7464], ["Si", "2a", 0.4296, 0.4766, 0.6015], ["Si", "2a", 0.4448, 0.1958, 0.8803], ["O", "2a", 0.2395, 0.696, 0.1216], ["O", "2a", 0.255, 0.9834, 0.3997], ["O", "2a", 0.2777, 0.4168, 0.429], ["O", "2a", 0.2941, 0.0247, 0.8207], ["O", "2a", 0.2835, 0.6486, 0.6606], ["O", "2a", 0.3112, 0.2546, 0.056], ["O", "2a", 0.3258, 0.3344, 0.7402]], "relaxed_in": "r²SCAN", "starting_structure": "a calculated one from the Materials Project"}, "ground_state": {"method": "r²SCAN", "program": "dft", "energy_above_hull_meV_per_atom": 11, "magnetic_order": "none"}, "run_times": {"this_property": ["r²SCAN relaxation in a fixed cell for the elastic constants, 4 runs (24 atoms, 60 k-points): from 72 s (6 steps) to 2.4 min (5 steps) on 4 vCPUs (Intel Xeon), summing to 6.9 min.", "r²SCAN relaxation in a fixed cell for the elastic constants, 4 runs (24 atoms, 60 k-points): from 12 s (3 steps) to 49 s (6 steps) on 16 vCPUs (AMD EPYC), summing to 2.5 min.", "r²SCAN relaxation in a fixed cell for the elastic constants (24 atoms, 60 k-points, 5 steps): 4 s on one H100 GPU.", "Together these used 69 vCPU-minutes and 4 s of an H100."]}}